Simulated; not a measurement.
{"formula": "C12H22Au2Cl6F4P2", "space_group": "C2/m", "property": "band gap under pressure", "method": {"name": "r²SCAN+rVV10, from cells of slightly less and more volume with the shape and atoms relaxed, at 0 K", "program": "dft", "known_error": "In our tests of r²SCAN on nine mostly stiff crystals without moments, the gap's dE/d ln V was on average 1.0 eV from the measured one and its dE/dP 7 meV per GPa, though a soft crystal's error per GPa can be many times that."}, "notes": ["Its molecules, chains or layers are only weakly bound to one another, so the modulus, and any slope per GPa, is rough.", "The slopes leave out spin–orbit coupling, which can change them.", "The remaining notes are on the crystal's structure and ground state.", "In a crystal of molecules, the gap in r²SCAN+rVV10 was typically 35 to 45% narrower than by G₀W₀ in our tests."], "caution": "Some of these results are doubtful; see the notes after them.", "values": {"gap_slope_with_pressure_meV_per_GPa": -81.0, "gap_slope_with_log_volume_eV": 0.99, "least_direct_gap_slope_with_log_volume_eV": 0.99, "hydrostatic_bulk_modulus_GPa": 12.2}, "structure": {"cell": {"a": 19.622, "b": 6.975, "c": 8.484, "beta": 92.39}, "sites": [["Au", "4i", 0.1439, 0, 0.8338], ["C", "4g", 0, 0.1836, 0], ["C", "4i", 0.0536, 0, 0.3566], ["C", "4i", 0.1068, 0, 0.2297], ["C", "4i", 0.3289, 0, 0.3219], ["C", "8j", 0.1512, 0.1808, 0.2437], ["P", "4i", 0.0712, 0, 0.0246], ["H", "4i", 0.0818, 0, 0.4706], ["H", "8j", 0.0215, 0.1274, 0.3518], ["H", "8j", 0.121, 0.3118, 0.2303], ["H", "8j", 0.1755, 0.1824, 0.3619], ["H", "8j", 0.1911, 0.1822, 0.1578], ["H", "8j", 0.197, 0.3698, 0.6438], ["Cl", "4i", 0.2214, 0, 0.639], ["Cl", "4i", 0.3313, 0, 0.1118], ["Cl", "4i", 0.4116, 0, 0.4152], ["F", "8j", 0.007, 0.299, 0.874]], "relaxed_in": "r²SCAN+rVV10", "starting_structure": "a measured one from the Crystallography Open Database"}, "ground_state": {"method": "r²SCAN+rVV10", "program": "dft", "energy_above_hull_meV_per_atom": 184, "band_gap_eV": 3.97, "band_gap_with_spin_orbit_eV": 3.9, "magnetic_order": "none"}, "notes_on_the_results": {"notes": ["With 2% less and more volume (steps of 0.02 in ln V), and the shape and atoms relaxed, the pressure changes by +0.27 and −0.22 GPa, which is a bulk modulus of 12.2 GPa. Each 1% of volume changes a by 0.27%, b by 0.37% and c by 0.36%, and the angles too.", "The r²SCAN+rVV10 gap changes by −20 meV when squeezed and by +19 meV when stretched, so dE/d ln V is 0.99 eV and dE/dP is −81.0 meV per GPa.", "The gap stays direct, so the least direct gap has nearly the same slope.", "Its elastic constants didn't settle whether the structure is mechanically stable, and these results are for it with its symmetry kept.", "A slope of under 1 eV in the volume is within the method's error, so even its sign is unsure."]}, "run_times": {"this_property": ["r²SCAN+rVV10 relaxation in a fixed cell, 9 runs (48 atoms, 72 k-points): from 31 s (1 step) to 82 s (5 steps) on 16 vCPUs (Intel Xeon), summing to 8.5 min.", "r²SCAN+rVV10 single point with band energies, 3 runs (48 atoms, 24 k-points, bands at 28 k-points): 15 to 19 s each on 16 vCPUs (Intel Xeon), summing to 51 s.", "Together these used 2.5 vCPU-hours."]}}